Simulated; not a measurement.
{"formula": "Ge2SiO6", "space_group": "C2/c", "property": "Bader charges", "method": {"name": "r²SCAN, with Bader's analysis of the density", "program": "our DFT code", "known_error": "In our tests on over 100 crystals, our DFT code's and VASP's mean charges of an element differed by 0.01 e in the median, and by about 0.3 e at most, in perchlorates, where our DFT code's match a calculation with all the electrons."}, "notes": ["Sites are numbered by element in the order of the structure's list, and are given only where an element's atoms differ by 0.05 e or more.", "A Bader charge is not an oxidation state: in a salt it's usually smaller, and in an alloy it also counts how the atoms share the space.", "Our own script averages the atoms' charges, and gives any maximum of the density on a bond between two like atoms of a non-metal or metalloid to those atoms.", "The remaining notes are on the crystal's structure and ground state.", "The crystal's structure is within 0.1 Å of space group Ibam.", "The gap in r²SCAN is typically 20 to 30% too narrow, by our tests."], "structure": {"cell": {"a": 10.689, "b": 11.198, "c": 5.162, "beta": 118.77}, "sites": [["Ge", "8f", 0.2495, 0.0839, 0.378], ["Si", "4e", 0, 0.2509, 0.25], ["O", "8f", 0.0983, 0.3329, 0.537], ["O", "8f", 0.0989, 0.169, 0.1604], ["O", "8f", 0.2485, 0.0496, 0.7076]], "relaxed_in": "r²SCAN", "starting_structure": "a calculated one from the Alexandria database"}, "values": {"mean_charges_e": {"Ge": 2.57, "Si": 3.34, "O": -1.41}, "charges_of_unlike_sites_e": {"O1": -1.48, "O2": -1.48, "O3": -1.29}, "mean_basin_volumes_Å3": {"Ge": 7.7, "Si": 2.8, "O": 18.8}}, "ground_state": {"method": "r²SCAN", "program": "our DFT code", "energy_above_hull_meV_per_atom": 76, "magnetic_order": "none"}, "notes_on_the_results": {"notes": ["The basins leave out 3% of the cell, where the density is under 0.001 electrons per bohr³."]}, "run_times": {"this_property": ["Our DFT code, r²SCAN single point with Bader charges (18 atoms, 144 k-points): 13 s on 16 vCPUs (AMD EPYC)."]}}